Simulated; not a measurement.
{"formula": "Ag5Ga3", "space_group": "P-4m2", "property": "orbital make-up of the electronic states", "method": {"name": "r²SCAN, with Löwdin's projections of the states", "program": "our DFT code", "known_error": "In our tests on 61 crystals, our DFT code and VASP agreed within 0.05 eV on a centre and 1 point on a share nine times in ten, but another choice of orbitals often changes a share by 10 to 60% of itself, and typically moves a centre by 0.1 eV, or by 0.3 for an early metal's d and 0.7 for a metal's p."}, "notes": ["Our DFT code projects the states on free atoms' orbitals, made orthogonal by Löwdin's method, and our own script averages over energy, so counts and shares are approximate.", "A shell's centre is the mean energy of the middle 80% of its filled states, over all its element's atoms, and its marks are the means around their 10% and 90% points. Its count includes its share of the bonds, so a formally empty shell has one too.", "Energies are from the Fermi level, and states are counted down to −12 eV, or −17 for Ga 4s and Ga 4p. A shell may have gaps between its marks, so its centre is a mean and needn't be a level. Weight in a distant band can pull a mark far out, and the centre too.", "Densities of states are of both spins, and are converged to about 5%, except beside narrow peaks and in dips. Those at the Fermi level are averaged over about 0.1 eV, so beside a steep edge they take in its tail.", "The rest of the states lies in shells that aren't named, such as most elements' outer s, or in no orbital, as between the atoms. Most metals' empty p shells aren't projected on, so their neighbours' counts and shares take in part of that weight."], "values": {"filled_shells": {"Ag 4d": {"electrons_per_atom": 9.8, "centre_eV": -5.35, "lower_mark_eV": -6.5, "upper_mark_eV": -4.0}, "Ga 4s": {"electrons_per_atom": 1.4, "centre_eV": -6.31, "lower_mark_eV": -9.5, "upper_mark_eV": -1.3}, "Ga 4p": {"electrons_per_atom": 2.4, "centre_eV": -3.81, "lower_mark_eV": -7.7, "upper_mark_eV": -0.7}}, "states_at_the_fermi_level_per_eV_per_atom": 0.29, "mean_states_per_eV_per_atom_in_ranges_from_the_fermi_level": {"−1.5 to 0 eV": 0.27, "−0.3 to 0 eV": 0.23, "0 to 0.3 eV": 0.35, "0 to 1.5 eV": 0.31}, "shares_at_the_fermi_level_percent": {"Ga 4p": 50, "Ga 4s": 16, "Ag 4d": 12, "the rest": 22}, "states_at_the_fermi_level_per_eV_per_atom_of_its_element": {"Ag 4d": 0.055, "Ga 4s": 0.12, "Ga 4p": 0.39}}, "structure": {"cell": {"a": 4.092, "c": 8.083}, "sites": [["Ag", "1a", 0, 0, 0], ["Ag", "1b", 0.5, 0.5, 0], ["Ag", "1c", 0.5, 0.5, 0.5], ["Ag", "2g", 0, 0.5, 0.2561], ["Ga", "1d", 0, 0, 0.5], ["Ga", "2g", 0, 0.5, 0.7528]], "relaxed_in": "r²SCAN", "starting_structure": "a calculated one, made by putting other elements into a structure from the Materials Project or the Crystallography Open Database and relaxing it with the learned potential PET-OMat"}, "ground_state": {"method": "r²SCAN", "program": "our DFT code", "energy_above_hull_meV_per_atom": 51, "magnetic_order": "none"}, "notes_on_the_results": {"notes": ["Within 1.5 eV of the Fermi level the density of states, per eV and atom and averaged over about 0.1 eV, is highest (0.36) at +0.15 eV. Within 1.5 eV of the Fermi level it is lowest (0.21) at −0.25 eV."]}, "run_times": {"this_property": ["Our DFT code, r²SCAN single point with density of states (8 atoms, 405 k-points, 2,048-point k-mesh for the density of states): 22 s on 16 vCPUs (AMD EPYC)."]}}